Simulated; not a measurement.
{"formula": "Y6AgZn3", "space_group": "P2_1/m", "property": "electric field gradients and quadrupole couplings", "method": {"name": "r²SCAN", "program": "dft", "known_error": "In our tests on 74 crystals, 83 quadrupole couplings of various elements lay typically 10% from the measured ones, and within 25% four times in five, though small ones can be far off."}, "notes": ["The gradients are for atoms at rest. Vzz is the tensor's principal value of largest size. A coupling is the size of eQVzz/h, for the isotope's tabulated quadrupole moment Q (Stone, IAEA, INDC(NDS)-0833, 2021). A site's number counts its element's sites in the structure's order."], "caution": "Some of these results are doubtful; see the notes after them.", "structure": {"cell": {"a": 9.3, "b": 4.906, "c": 11.581, "beta": 107.73}, "sites": [["Y", "2e", -0.0009, 0.25, 0.3866], ["Y", "2e", 0.2205, 0.25, 0.0134], ["Y", "2e", 0.3548, 0.25, 0.6196], ["Y", "2e", 0.3835, 0.25, 0.3495], ["Y", "2e", 0.6267, 0.25, 0.1468], ["Y", "2e", 0.8564, 0.25, 0.8023], ["Ag", "2e", 0.5749, 0.25, 0.865], ["Zn", "2e", 0.1487, 0.25, 0.7534], ["Zn", "2e", 0.7325, 0.25, 0.5284], ["Zn", "2e", 0.953, 0.25, 0.117]], "relaxed_in": "r²SCAN", "starting_structure": "a calculated one from the Alexandria database"}, "values": {"sites": {"Y1": {"Vzz_1e21_V_per_m2": 3.95, "asymmetry": 0.88}, "Y2": {"Vzz_1e21_V_per_m2": 4.13, "asymmetry": 0.86}, "Y3": {"Vzz_1e21_V_per_m2": 3.57, "asymmetry": 0.69}, "Y4": {"Vzz_1e21_V_per_m2": -2.68, "asymmetry": 0.5}, "Y5": {"Vzz_1e21_V_per_m2": 2.42, "asymmetry": 0.19}, "Y6": {"Vzz_1e21_V_per_m2": -2.77, "asymmetry": 0.34}, "Ag": {"Vzz_1e21_V_per_m2": 7.64, "asymmetry": 0.45}, "Zn1": {"Vzz_1e21_V_per_m2": -1.61, "asymmetry": 0.5, "Vzz_axis": "along b", "isotope": "67Zn", "quadrupole_coupling_size_MHz": 4.74, "highest_NQR_line_MHz": 1.36}, "Zn2": {"Vzz_1e21_V_per_m2": 3.21, "asymmetry": 0.97, "isotope": "67Zn", "quadrupole_coupling_size_MHz": 9.48, "highest_NQR_line_MHz": 2.52}, "Zn3": {"Vzz_1e21_V_per_m2": 0.94, "asymmetry": 0.96, "Vzz_axis": "along b", "isotope": "67Zn", "quadrupole_coupling_size_MHz": 2.76, "highest_NQR_line_MHz": 0.736}}}, "ground_state": {"method": "r²SCAN", "program": "dft", "energy_above_hull_meV_per_atom": 65, "magnetic_order": "none"}, "notes_on_the_results": {"notes": ["At Y1, Y2, Y3, Y4, Y5, Y6 and Ag, a coarser mesh of k-points may change the gradient by up to a quarter, or by 0.04 × 10²¹ V/m² where it is small.", "Where the asymmetry is near 1, Vzz's sign and axis say little."]}, "run_times": {"this_property": ["r²SCAN single point with electric field gradients, 2 runs (20 atoms): 32 s (168 k-points) and 52 s (360 k-points) on 16 vCPUs (Intel Xeon)."]}}